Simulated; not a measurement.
{"formula": "CsTmCdTe3", "space_group": "Cmcm", "property": "the band gap in LAK, TASK, mTASK or HLE17, semilocal stand-ins for a hybrid", "method": {"name": "a meta-GGA made for gaps, starting from the crystal as relaxed in r²SCAN+rVV10", "program": "VASP 6.6.1", "settings": {"functional": "HLE17"}, "run_in": "HLE17", "in_general": "Each meta-GGA is self-consistent on the ground state's structure and magnetic order, without spin–orbit coupling. Against measured gaps, our mean signed errors for s–p semiconductors and for insulators over 4.5 eV were: TASK +0.1 and −0.5 eV, mTASK +0.4 and +0.5, LAK −0.2 and −2.4, HLE17 −0.3 and −1.7, and r²SCAN −0.6 and −2.5. All were low for oxides with empty d shells, and TASK averaged −0.7 in oxides and fluorides. VASP gives the levels, and our own scripts find the band edges. Any check in GPAW calls Libxc through a wrapper of our own for LAK and HLE17, and makes some of its PAW files afresh.", "caveats": ["HLE17's authors scaled its exchange and correlation empirically, partly to match semiconductors' measured band gaps, and this crystal may have been among those used.", "Our PAW files hold the 4f electrons of Tm in the core, as those of a trivalent ion, so its 4f moments and levels are left out unless a method treats that shell by name."]}, "structure": {"cell": {"a": 4.453, "b": 16.736, "c": 11.683}, "sites": [["Cs", "4c", 0, 0.2509, 0.25], ["Tm", "4a", 0, 0, 0], ["Cd", "4c", 0, 0.5418, 0.25], ["Te", "4c", 0, 0.9363, 0.25], ["Te", "8f", 0, 0.3766, 0.5427]], "relaxed_in": "r²SCAN+rVV10", "starting_structure": "a measured one from the Crystallography Open Database"}, "values": {"band_gap_in_HLE17_in_eV": 2.04, "excess_of_the_least_direct_gap_over_the_band_gap_in_HLE17_in_eV": 0}, "notes_on_the_results": {"notes": ["Band gap in HLE17, by VASP, on the structure that r²SCAN+rVV10 gave: 2.04 eV, direct, at Γ.", "Band gap in r²SCAN+rVV10 itself, by our DFT code in the ground state: 1.84 eV, indirect, from Γ to the zone-boundary point k = (0, 1, 0). Here k is in the reciprocal axes of the conventional cell."]}, "run_times": {"this_calculation": ["VASP, HLE17 ground state and band-edge search (12 atoms, 24 k-points): 5.4 min on 16 vCPUs (AMD EPYC)."]}}